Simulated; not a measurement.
{"formula": "KCl", "space_group": "Fm-3m", "property": "the volume at which its energy is least, and the bulk modulus", "method": {"name": "AFQMC on the volume, starting from the crystal as relaxed in r²SCAN+rVV10", "program": "Our DFT code; VASP 6.6.1", "by_quantity": ["bulk modulus: AFQMC, under hydrostatic pressure; in a supercell of 8 atoms, carried to the infinite crystal by the RPA", "volume: AFQMC; in a supercell of 8 atoms, carried to the infinite crystal by the RPA"], "in_general": "Auxiliary-field quantum Monte Carlo (AFQMC), without a constraint, in a supercell of up to 168 electrons, carried to the infinite crystal by Hartree–Fock and the random-phase approximation (RPA). It takes three volumes, without vibrations. For twelve simple crystals its volumes lay 0.9% above the measurements in Goldzak et al. (2022) on average, and r²SCAN's 1.2%. Its bulk moduli missed by 2% (at most 8%), and r²SCAN's by 3%. Our DFT code does the random walk, with harder atomic datasets than a ground state's, at their own cutoff. VASP gives Hartree–Fock and the RPA. Our own scripts choose the supercells, extrapolate in the basis and the k-mesh, and add the parts.", "caveats": ["Our DFT code calculated the energy by auxiliary-field quantum Monte Carlo (AFQMC) at 27.41, 30.29 and 33.47 Å³ per atom, in a supercell of 8 atoms at one k-point, with a basis made from PBEsol's orbitals. VASP carried it to the infinite crystal by the random-phase approximation (RPA) on Hartree–Fock orbitals.", "The errors are judged from the walk's noise, and from our tests on other crystals against measurements and in larger supercells."]}, "notes": ["Our DFT code calculated the energy by auxiliary-field quantum Monte Carlo (AFQMC) at 27.41, 30.29 and 33.47 Å³ per atom, in a supercell of 8 atoms at one k-point, with a basis made from PBEsol's orbitals. VASP carried it to the infinite crystal by the random-phase approximation (RPA) on Hartree–Fock orbitals.", "The errors are judged from the walk's noise, and from our tests on other crystals against measurements and in larger supercells. The curve's shape is r²SCAN+rVV10's: the volume takes only its slope from AFQMC, and the bulk modulus its curvature too."], "values": {"volume_by_AFQMC_in_Å³_per_atom": 30.13, "correction_by_AFQMC_to_the_volume_in_%": -0.5, "bulk_modulus_by_AFQMC_in_GPa": 21}, "structure": {"cell": {"a": 6.234}, "sites": [["K", "4a", 0, 0, 0], ["Cl", "4b", 0.5, 0.5, 0.5]], "relaxed_in": "r²SCAN+rVV10", "starting_structure": "a measured one from the Crystallography Open Database"}, "notes_on_the_results": {"notes": ["Volume by AFQMC: 30.13 ± 0.39 Å³ per atom, with the atoms at rest, which is 0.5% smaller than r²SCAN+rVV10's 30.29. That makes a = 6.223 ± 0.027 Å. The difference is no more than the error, so it doesn't settle which volume is the larger.", "Bulk modulus by AFQMC: 21 ± 3 GPa, at that volume. On the same path r²SCAN+rVV10 gives 21 GPa, at its own volume.", "From the smallest volume to the largest, AFQMC's energy changes by 0 meV per atom, and r²SCAN+rVV10's by −4. Of AFQMC's, Hartree–Fock gives −115, the RPA's correlation 94 and the walk 21.", "Found in the same way, and set against r²SCAN+rVV10's, the volume with Hartree–Fock alone is far over 5% larger, and with the RPA on Hartree–Fock orbitals it is about 2% larger."], "on_the_method": {"uncertainty_of_the_calculation": {"bulk modulus": "3.0 GPa", "volume": "0.39 Å³ per atom"}}}, "run_times": {"this_calculation": ["Our DFT code, PBEsol ground state (2 atoms, 4×4×4 k-mesh): 2 s on 4 vCPUs (Intel Xeon).", "Our DFT code, r²SCAN+rVV10 relaxation in a fixed cell, 3 runs (2 atoms, 9×9×9 k-mesh, 1 step): 3 to 10 s each on 4 vCPUs (Intel Xeon), summing to 22 s.", "Our DFT code, free-projection AFQMC energy with its PBEsol orbitals, 3 runs (8 atoms, 1 k-point, 56 correlated electrons, 182 orbitals): from 9.5 min (statistical error of 0.8 meV per atom) to 21 min (statistical error of 0.7 meV per atom) on 32 vCPUs (Intel Xeon), summing to 44 min."]}}